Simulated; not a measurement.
{"step": "cyclo[C(CH2CH3)CH2CH2CHCH]* → EtCpH* + H*", "abbreviations": {"EtCpH": "1-ethylcyclopentadiene, C7H10"}, "face": "RuAl(110)", "about": "Part of a network of reactions for the thermal atomic layer deposition of RuAl on itself. The slab was cut from the crystal at rev-vdW-DF2's lattice (a = 2.993 Å), and is 6.3 Å thick, with its lowest 50% of atoms held and Al and Ru outermost. In rev-vdW-DF2 its surface energy is 42% above that of the lowest face that was tried, (100), at chemical potentials midway between those of the film's equilibria with its two neighbouring solids. In rev-vdW-DF2's tests of this slab with Cl, CO and an adatom, a finer k-mesh than the energies' moved an energy of adsorption by up to 0.007 eV (0.4%), a wider cell (where the site was the same) by 0.01 eV (0.6%), and more held layers by 0.05 eV (2.7%), where the percentages are of those energies' mean size. The clean slab has no moment in rev-vdW-DF2, but r²SCAN+rVV10 has a magnetic state that is 1 meV an atom lower, which isn't used.", "method": "Plane-wave PAW DFT in our DFT code. rev-vdW-DF2 made the structures and vibrations, from starts that learned potentials proposed, and r²SCAN+rVV10, optB88-vdW and RPBE are single points on those structures. optB88-vdW is close kin to rev-vdW-DF2, so their agreement shows little, and RPBE has no dispersion, so it binds large fragments too weakly. A star marks what is adsorbed. Each fragment is alone in its cell on a clean face, where a film that grows is crowded and rough. Energies are electronic, with no zero-point energy unless they say so. The slab is Al32Ru32, with its lowest 32 atoms held, in a cell of 1.01 nm² by 25 Å, with a dipole correction. Its k-mesh is 2×2 shifted for structures and 3×3 for energies, which are extrapolated from a Gaussian smearing of 0.2 eV. Each energy had a search for lower electronic states. rev-vdW-DF2's also tested for a magnet, and the other methods have spin only where it found one. Wavenumbers are with the slab held still, so by the reduced mass the stretch of a bond to one of its atoms is too low, by up to about half where that atom is much the lighter. Reactants and products are each at their lowest found, and apart, from runs that aren't among those timed here. Atoms count as bonded within 1.22 times the sum of their covalent radii plus 0.1 Å, and hollows of different stacking aren't told apart.", "search": "The learned potential PET-MAD began 18 scans and 40 guesses with the bonds half made, and refined the lowest, which it also tried at 24 other places. Another learned potential climbed from 32 copies of the lowest tops. DFT tried 3 of the lowest paths, and a lower one may exist. Moves between sites and conformers are taken to be faster than the step. One calculator jumped between all these structures, which is the likely cause of any warning on its trajectory's energy.", "known_errors": ["Against 15 barriers of small molecules on Ru, Rh, Ir and NiAl, derived from measurements (three are those of functionals that match molecular beams, one of them RPBE), the mean absolute error was 0.41 eV (46% of the mean size) in rev-vdW-DF2, 0.50 (55%) in r²SCAN+rVV10, 0.35 (39%) in optB88-vdW and 0.16 (18%) in RPBE. On average rev-vdW-DF2 put the 7 from the gas 0.56 eV (77%) too low, the 5 splittings on the surface 0.29 eV (31%) too low and the 3 recombinations 0.28 eV (22%) too high. In rev-vdW-DF2, 29 differences between them of over 0.2 eV (0.87 on average) were 58% off, and 86% had the right sign. So rev-vdW-DF2 missed our pass mark (0.2 eV and 25%, with differences under 50% off and 85% right in sign). RPBE met it. Trends between faces are barely tested. No measured case had a halogen, a precursor or a large ligand, or was on Mo or a silicide.", "A random 162 steps were searched again on PET-MAD alone, about three times as hard and from another seed. In rev-vdW-DF2 its top was over 0.1 eV lower (about 14% of a typical barrier) in 24, and that much higher in 11. Only 10 of the lower ones were converged saddles that lead to the products, and those were at most 0.5 eV lower.", "As a test of the program alone, VASP made r²SCAN+rVV10 single points on the same structures for 1099 steps of smaller fragments without spin. Its barriers differed from our DFT code's by a mean 0.004 eV (0.6% of their mean size), and by at most 0.03."], "outcome": "The top is a saddle that was converged on DFT's forces, with a negative curvature along its mode. DFT relaxations from its two sides gave the structures before and after it. Those could stop at 0.05 eV/Å, so either may be a shelf and no true minimum.", "top_above_the_reactants_eV": {"rev-vdW-DF2": 0.21, "r²SCAN+rVV10": 0.19, "optB88-vdW": 0.27, "RPBE": 0.34, "range": "0.15 eV, 59% of their mean size (0.08 eV without RPBE)"}, "reaction_energy_eV": {"rev-vdW-DF2": -0.41, "r²SCAN+rVV10": -0.44, "optB88-vdW": -0.36, "RPBE": -0.26, "range": "0.18 eV, 49% of their mean size (0.08 eV without RPBE)", "signs": "agree"}, "rates": {"about": "By transition-state theory, at kT/h over the highest in free energy of the top and the two sides, with no tunnelling, diffusion or count of equivalent paths. Where two fragments meet, a constant is per site, and is to be multiplied by both coverages. The adsorbate's atoms vibrate harmonically on a rigid slab, with imaginary modes and those under 50 cm⁻¹ raised to that, which understates the entropy of what is loosely bound.", "°C": [200, 300, 400], "forward": {"rev-vdW-DF2_zero_point_change_to_the_top_eV": -0.11, "rev-vdW-DF2_prefactor_over_the_top_at_300_°C_per_s": "4.0e+12", "log10_rate_constant_per_s": {"rev-vdW-DF2": [11.5, 11.8, 12.0], "r²SCAN+rVV10": [11.7, 11.9, 12.1], "optB88-vdW": [10.9, 11.3, 11.5], "RPBE": [10.1, 10.6, 11.0], "range": [1.6, 1.3, 1.1], "range_without_RPBE": [0.8, 0.6, 0.6]}}, "backward": {"rev-vdW-DF2_zero_point_change_to_the_top_eV": 0.01, "rev-vdW-DF2_prefactor_over_the_top_at_300_°C_per_s": "5.0e+12", "log10_rate_constant_per_s": {"rev-vdW-DF2": [6.0, 7.2, 8.1], "r²SCAN+rVV10": [5.9, 7.1, 8.0], "optB88-vdW": [5.9, 7.1, 8.0], "RPBE": [6.3, 7.4, 8.2], "range": [0.4, 0.3, 0.2], "range_without_RPBE": [0.1, 0.1, 0.1]}}}, "in_rev-vdW-DF2": {"apart": {"cyclo[C(CH2CH3)CH2CH2CHCH]*": "C to 1 Ru (×2); C to 2 Ru; H to 1 Ru", "EtCpH*": "C to 1 Ru (×4)", "H*": "H to 2 Ru"}, "along_the_path": {"before": {"eV_against_the_top_on_the_structures_mesh": -0.08, "parting_C13–H15_Å": 1.22, "bonded": "C to 1 Ru (×3); C to 1 Al and 1 Ru; H to 1 Ru"}, "top": {"eV_against_the_top_on_the_structures_mesh": 0.0, "parting_C13–H15_Å": 1.53, "bonded": "C to 1 Ru (×3); C to 1 Al and 1 Ru; H to 1 Ru"}, "after": {"eV_against_the_top_on_the_structures_mesh": -0.61, "parting_C13–H15_Å": 2.46, "bonded": "C to 1 Ru (×4); H to 2 Ru"}}, "at_the_top": {"bonds_to_the_slab_Å": {"C8–Ru(s)": [2.24], "C9–Ru(s)": [2.22], "C11–Ru(s)": [2.27], "C11–Al(s)": [2.49], "C13–Ru(s)": [2.25], "H15–Ru(s)": [1.67]}, "own_bonds_Å": {"C1–C5": 1.52, "C5–C8": 1.52, "C8–C9": 1.44, "C9–C11": 1.5, "C11–C13": 1.45, "C8–C16": 1.54, "C13–C16": 1.53}, "bader_charge_e": -0.65, "bader_charges_e": {"C1": 0.02, "C5": 0.06, "C8": -0.1, "C9": -0.2, "C11": -0.24, "C13": -0.08, "C16": 0.03}, "work_function_eV": {"clean": 4.91, "with_it": 3.95}, "d_band_centre_of_the_bonded_atoms_when_clean_eV": -0.83, "largest_move_of_a_slab_atom_Å": 0.25, "wavenumbers_cm-1": "628i 66 108 120 143 185 230 257 334 352 371 391 440 493 567 607 714 738 789 852 897 906 934 944 956 1002 1032 1048 1093 1116 1151 1164 1232 1246 1269 1286 1299 1317 1363 1374 1418 1423 1432 1817 2651 2857 2865 2890 2910 2965 3017 3022 3030 3039", "structure_Å": "C1 0.00 0.00 3.00; H2 -0.09 -0.59 2.04; H3 -0.23 -0.73 3.78; H4 -0.78 0.77 3.00; C5 1.40 0.57 3.18; H6 1.48 0.88 4.25; H7 2.14 -0.24 3.06; C8 1.82 1.77 2.35; C9 0.94 2.87 2.07; H10 -0.10 2.90 2.42; C11 1.73 4.15 2.06; H12 1.26 5.08 2.40; C13 3.10 3.85 2.43; H14 3.60 4.56 3.09; H15 4.21 4.16 1.42; C16 3.16 2.38 2.81; H17 4.07 1.85 2.47; H18 3.18 2.33 3.92; Ru(s) 1.37 1.83 0.16; Al(s) 0.45 4.29 -0.07; Ru(s) 3.06 4.31 0.22"}}, "run_times": ["a search for a fragment's poses with the learned potential PET-MAD (82 atoms): 1,052 s on 16 vCPUs (Intel Xeon).", "a search for a step's saddles with the learned potential PET-MAD (82 atoms): 1,627 s on 16 vCPUs (Intel Xeon).", "rev-vdW-DF2 search for a saddle and its ends in our DFT code, with the learned potential PET-MAD choosing the steps (82 atoms): 1,004 s on 16 vCPUs (Intel Xeon).", "rev-vdW-DF2 relaxation of a slab in our DFT code (64 atoms): 22 s on 16 vCPUs (AMD EPYC).", "rev-vdW-DF2 single point on a slab in our DFT code, with a search for lower electronic states, 3 runs (64 to 82 atoms): 15 to 615 s each on 16 vCPUs (AMD EPYC, Intel Xeon).", "r²SCAN+rVV10 single point on a slab in our DFT code, with a search for lower electronic states, 2 runs (64 to 82 atoms): 129 to 202 s each on 16 vCPUs (Intel Xeon).", "optB88-vdW single point on a slab in our DFT code, with a search for lower electronic states, 2 runs (64 to 82 atoms): 29 to 69 s each on 16 vCPUs (AMD EPYC, Intel Xeon).", "RPBE single point on a slab in our DFT code, with a search for lower electronic states, 2 runs (64 to 82 atoms): 24 to 25 s each on 16 vCPUs (AMD EPYC).", "searches for saddles and their ends with a learned potential, and not DFT (82 atoms): 19 s on one shared H100.", "rev-vdW-DF2 force constants of an adsorbate by finite differences in our DFT code, 3 runs (82 atoms): 431 to 564 s each on 16 vCPUs (AMD EPYC, Intel Xeon)."]}